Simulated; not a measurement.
{"material": "amorphous Ga₀.₇Ba₀.₃O₁.₃₅ on 4H-SiC", "family": "amorphous insulators on GaN and silicon carbide", "design": {"channel": "4H-SiC", "host": "Ga", "guest": "Ba", "share": 0.3, "nitrogen": 0}, "what": "one periodic stack of amorphous Ga₀.₇Ba₀.₃O₁.₃₅ and 4H-SiC(0001), with two interfaces", "formula": "Ba13Ga30C120H24O70Si120", "method": "Quenched from the melt with the learned potential PET-MAD, and partly relaxed in r²SCAN with the channel's inner planes held. The barriers use this stack's line-up, HSE06 edges for the channel, and dielectric-dependent PBE0 edges for the vibrating glass. The channel is two mirrored halves, whose backs are capped with hydrogen and face each other across a gap.", "check_against_measurements": {"summary": "Barriers for holes were compared with 18 photoemission values from three groups, mostly of simple oxides on GaN. A change of insulator within one group's values was 0.63 eV off, against 1.03 eV for predicting no change, but among the metal oxides alone it was hardly better than predicting no change. Barriers for electrons failed the same check (1.6 eV off, no better than no change), and oxynitrides, the interface's own dipole and the other properties are unchecked.", "properties": {"barrier for holes": {"bar": "missed, with an error in a change of 0.63 eV, where 0.5 was allowed and predicting no change gives 1.03", "least_change_taken_as_resolved": "0.65 eV"}}, "failed": {"barrier for electrons": "an error in a change of 1.63 eV, against a bar of 0.50 and 1.60 for predicting no change"}}, "known_limit": "Against 12 measured cases on GaN and SiC, ten of this method's conduction edges were within about 0.8 eV, as often high as low. MgO's was about 3 eV too low, and that of an oxide of Al and Ti 1.5 eV too high. So a change in the barrier for electrons between insulators was no better than predicting none.", "caveats": ["By our own rule, a cell is partly crystallised if its cations' strongest Bragg peak is over half a perfect crystal's. Glassy ones have 0.15 to 0.4 of it, and some lie between.", "The hybrid's gaps of these glasses can miss those of real films by about 2 eV either way. Silica's is 9.9 eV against a measured 8.9 (Afanas'ev and Stesmans, 2000), and MgO's barriers on GaN are 2.3 eV for holes and 0.1 for electrons, against a measured 1.2 and 2.8 (Supardan and colleagues, 2019)."], "quench_ps": 13.8, "partly_crystallised": false, "strongest_bragg_peak_of_the_cations": 0.212, "barriers_ev": {"electrons": 0.137, "holes": 1.791}, "r2scan_gap_at_one_k_point_ev": 1.995, "largest_force_left_ev_angstrom": 0.197, "structure_from_learned_potential": {"lattice_angstrom": [[9.228, 5.328, 0.0], [-9.228, 5.328, 0.0], [0.0, 0.0, 47.401]], "sites_fractional": [["Si", 0.9974, 0.4999, 0.5786], ["Si", 0.1653, 0.8352, 0.579], ["Si", 0.9971, 0.0015, 0.5772], ["Si", 0.1674, 0.3294, 0.5785], ["Si", 0.3246, 0.6605, 0.5809], ["Si", 0.3286, 0.164, 0.576], ["Si", 0.5004, 0.5003, 0.5766], ["Si", 0.6656, 0.8344, 0.5779], ["Si", 0.4987, 0.0054, 0.5788], ["Si", 0.6696, 0.3352, 0.5777], ["Si", 0.833, 0.6668, 0.5781], ["Si", 0.8315, 0.1665, 0.5785], ["C", 0.1641, 0.6672, 0.5658], ["C", 0.331, 0.9991, 0.5644], ["C", 0.1639, 0.1653, 0.5634], ["C", 0.3321, 0.4988, 0.5654], ["C", 0.4952, 0.8319, 0.5671], ["C", 0.4994, 0.3321, 0.5649], ["C", 0.6666, 0.6679, 0.5648], ["C", 0.8306, 0.0004, 0.5647], ["C", 0.6675, 0.1682, 0.5647], ["C", 0.8334, 0.5016, 0.5646], ["C", 0.9981, 0.8339, 0.5652], ["C", 0.0008, 0.3334, 0.5659], ["Si", 0.1664, 0.6669, 0.5257], ["Si", 0.3328, 0.9994, 0.5249], ["Si", 0.166, 0.1665, 0.5244], ["Si", 0.3327, 0.4999, 0.5253], ["Si", 0.4985, 0.8328, 0.526], ["Si", 0.4999, 0.3329, 0.5248], ["Si", 0.6668, 0.6671, 0.5249], ["Si", 0.8327, 0.0001, 0.5249], ["Si", 0.6669, 0.1669, 0.5251], ["Si", 0.8337, 0.5004, 0.5249], ["Si", 0.9998, 0.8333, 0.5252], ["Si", 0.0002, 0.3333, 0.5255], ["C", 0.1667, 0.5, 0.5119], ["C", 0.3333, 0.8333, 0.5119], ["C", 0.1667, 1.0, 0.5119], ["C", 0.3333, 0.3333, 0.5119], ["C", 0.5, 0.6667, 0.5119], ["C", 0.5, 0.1667, 0.5119], ["C", 0.6667, 0.5, 0.5119], ["C", 0.8333, 0.8333, 0.5119], ["C", 0.6667, 1.0, 0.5119], ["C", 0.8333, 0.3333, 0.5119], ["C", 0.0, 0.6667, 0.5119], ["C", 0.0, 0.1667, 0.5119], ["Si", 0.1667, 0.5, 0.4719], ["Si", 0.3333, 0.8333, 0.4719], ["Si", 0.1667, 1.0, 0.4719], ["Si", 0.3333, 0.3333, 0.4719], ["Si", 0.5, 0.6667, 0.4719], ["Si", 0.5, 0.1667, 0.4719], ["Si", 0.6667, 0.5, 0.4719], ["Si", 0.8333, 0.8333, 0.4719], ["Si", 0.6667, 1.0, 0.4719], ["Si", 0.8333, 0.3333, 0.4719], ["Si", 0.0, 0.6667, 0.4719], ["Si", 0.0, 0.1667, 0.4719], ["C", 0.1667, 0.6667, 0.4586], ["C", 0.3333, 0.0, 0.4586], ["C", 0.1667, 0.1667, 0.4586], ["C", 0.3333, 0.5, 0.4586], ["C", 0.5, 0.8333, 0.4586], ["C", 0.5, 0.3333, 0.4586], ["C", 0.6667, 0.6667, 0.4586], ["C", 0.8333, 0.0, 0.4586], ["C", 0.6667, 0.1667, 0.4586], ["C", 0.8333, 0.5, 0.4586], ["C", 0.0, 0.8333, 0.4586], ["C", 0.0, 0.3333, 0.4586], ["Si", 0.1667, 0.6667, 0.4188], ["Si", 0.3333, 0.0, 0.4188], ["Si", 0.1667, 0.1667, 0.4188], ["Si", 0.3333, 0.5, 0.4188], ["Si", 0.5, 0.8333, 0.4188], ["Si", 0.5, 0.3333, 0.4188], ["Si", 0.6667, 0.6667, 0.4188], ["Si", 0.8333, 0.0, 0.4188], ["Si", 0.6667, 0.1667, 0.4188], ["Si", 0.8333, 0.5, 0.4188], ["Si", 0.0, 0.8333, 0.4188], ["Si", 0.0, 0.3333, 0.4188], ["C", 1.0, 0.5, 0.4056], ["C", 0.1667, 0.8333, 0.4056], ["C", 0.0, 0.0, 0.4056], ["C", 0.1667, 0.3333, 0.4056], ["C", 0.3333, 0.6667, 0.4056], ["C", 0.3333, 0.1667, 0.4056], ["C", 0.5, 0.5, 0.4056], ["C", 0.6667, 0.8333, 0.4056], ["C", 0.5, 1.0, 0.4056], ["C", 0.6667, 0.3333, 0.4056], ["C", 0.8333, 0.6667, 0.4056], ["C", 0.8333, 0.1667, 0.4056], ["Si", 1.0, 0.5, 0.3657], ["Si", 0.1667, 0.8333, 0.3657], ["Si", 0.0, 0.0, 0.3657], ["Si", 0.1667, 0.3333, 0.3657], ["Si", 0.3333, 0.6667, 0.3657], ["Si", 0.3333, 0.1667, 0.3657], ["Si", 0.5, 0.5, 0.3657], ["Si", 0.6667, 0.8333, 0.3657], ["Si", 0.5, 1.0, 0.3657], ["Si", 0.6667, 0.3333, 0.3657], ["Si", 0.8333, 0.6667, 0.3657], ["Si", 0.8333, 0.1667, 0.3657], ["C", 0.1667, 0.6667, 0.3524], ["C", 0.3333, 0.0, 0.3524], ["C", 0.1667, 0.1667, 0.3524], ["C", 0.3333, 0.5, 0.3524], ["C", 0.5, 0.8333, 0.3524], ["C", 0.5, 0.3333, 0.3524], ["C", 0.6667, 0.6667, 0.3524], ["C", 0.8333, 0.0, 0.3524], ["C", 0.6667, 0.1667, 0.3524], ["C", 0.8333, 0.5, 0.3524], ["C", 0.0, 0.8333, 0.3524], ["C", 0.0, 0.3333, 0.3524], ["H", 0.1667, 0.6667, 0.3298], ["H", 0.3333, 0.0, 0.3298], ["H", 0.1667, 0.1667, 0.3298], ["H", 0.3333, 0.5, 0.3298], ["H", 0.5, 0.8333, 0.3298], ["H", 0.5, 0.3333, 0.3298], ["H", 0.6667, 0.6667, 0.3298], ["H", 0.8333, 0.0, 0.3298], ["H", 0.6667, 0.1667, 0.3298], ["H", 0.8333, 0.5, 0.3298], ["H", 0.0, 0.8333, 0.3298], ["H", 0.0, 0.3333, 0.3298], ["Si", 0.0014, 0.5005, 0.9987], ["Si", 0.1693, 0.8395, 0.9977], ["Si", 0.0016, 0.0076, 0.9993], ["Si", 0.1687, 0.3395, 0.9996], ["Si", 0.336, 0.6715, 0.9997], ["Si", 0.3331, 0.1686, 0.9997], ["Si", 0.502, 0.5082, 0.9985], ["Si", 0.6712, 0.8381, 0.9996], ["Si", 0.4993, 0.0023, 0.9998], ["Si", 0.6664, 0.3364, 0.0096], ["Si", 0.8296, 0.6652, 0.9982], ["Si", 0.8351, 0.1719, 0.0002], ["C", 0.167, 0.6707, 0.0118], ["C", 0.3333, 0.0024, 0.0135], ["C", 0.1685, 0.1713, 0.0131], ["C", 0.3349, 0.5038, 0.0131], ["C", 0.5031, 0.8376, 0.0131], ["C", 0.4995, 0.3386, 0.0128], ["C", 0.6679, 0.6696, 0.0132], ["C", 0.8349, 0.0049, 0.0132], ["C", 0.6671, 0.1684, 0.0137], ["C", 0.8354, 0.5027, 0.0137], ["C", 0.9994, 0.8358, 0.0111], ["C", 0.0011, 0.3364, 0.0137], ["Si", 0.167, 0.6676, 0.0523], ["Si", 0.3323, 0.9993, 0.0529], ["Si", 0.1664, 0.167, 0.0528], ["Si", 0.3336, 0.501, 0.0528], ["Si", 0.5001, 0.8335, 0.0528], ["Si", 0.4987, 0.3346, 0.0538], ["Si", 0.6668, 0.6676, 0.0527], ["Si", 0.834, 0.0006, 0.053], ["Si", 0.6669, 0.1658, 0.0541], ["Si", 0.8349, 0.5016, 0.0539], ["Si", 0.9999, 0.8341, 0.052], ["Si", 0.0008, 0.334, 0.053], ["C", 0.1667, 0.5, 0.0663], ["C", 0.3333, 0.8333, 0.0663], ["C", 0.1667, 1.0, 0.0663], ["C", 0.3333, 0.3333, 0.0663], ["C", 0.5, 0.6667, 0.0663], ["C", 0.5, 0.1667, 0.0663], ["C", 0.6667, 0.5, 0.0663], ["C", 0.8333, 0.8333, 0.0663], ["C", 0.6667, 1.0, 0.0663], ["C", 0.8333, 0.3333, 0.0663], ["C", 0.0, 0.6667, 0.0663], ["C", 0.0, 0.1667, 0.0663], ["Si", 0.1667, 0.5, 0.1062], ["Si", 0.3333, 0.8333, 0.1062], ["Si", 0.1667, 1.0, 0.1062], ["Si", 0.3333, 0.3333, 0.1062], ["Si", 0.5, 0.6667, 0.1062], ["Si", 0.5, 0.1667, 0.1062], ["Si", 0.6667, 0.5, 0.1062], ["Si", 0.8333, 0.8333, 0.1062], ["Si", 0.6667, 1.0, 0.1062], ["Si", 0.8333, 0.3333, 0.1062], ["Si", 0.0, 0.6667, 0.1062], ["Si", 0.0, 0.1667, 0.1062], ["C", 0.1667, 0.6667, 0.1195], ["C", 0.3333, 0.0, 0.1195], ["C", 0.1667, 0.1667, 0.1195], ["C", 0.3333, 0.5, 0.1195], ["C", 0.5, 0.8333, 0.1195], ["C", 0.5, 0.3333, 0.1195], ["C", 0.6667, 0.6667, 0.1195], ["C", 0.8333, 0.0, 0.1195], ["C", 0.6667, 0.1667, 0.1195], ["C", 0.8333, 0.5, 0.1195], ["C", 0.0, 0.8333, 0.1195], ["C", 0.0, 0.3333, 0.1195], ["Si", 0.1667, 0.6667, 0.1594], ["Si", 0.3333, 0.0, 0.1594], ["Si", 0.1667, 0.1667, 0.1594], ["Si", 0.3333, 0.5, 0.1594], ["Si", 0.5, 0.8333, 0.1594], ["Si", 0.5, 0.3333, 0.1594], ["Si", 0.6667, 0.6667, 0.1594], ["Si", 0.8333, 0.0, 0.1594], ["Si", 0.6667, 0.1667, 0.1594], ["Si", 0.8333, 0.5, 0.1594], ["Si", 0.0, 0.8333, 0.1594], ["Si", 0.0, 0.3333, 0.1594], ["C", 1.0, 0.5, 0.1725], ["C", 0.1667, 0.8333, 0.1725], ["C", 0.0, 0.0, 0.1725], ["C", 0.1667, 0.3333, 0.1725], ["C", 0.3333, 0.6667, 0.1725], ["C", 0.3333, 0.1667, 0.1725], ["C", 0.5, 0.5, 0.1725], ["C", 0.6667, 0.8333, 0.1725], ["C", 0.5, 1.0, 0.1725], ["C", 0.6667, 0.3333, 0.1725], ["C", 0.8333, 0.6667, 0.1725], ["C", 0.8333, 0.1667, 0.1725], ["Si", 1.0, 0.5, 0.2125], ["Si", 0.1667, 0.8333, 0.2125], ["Si", 0.0, 0.0, 0.2125], ["Si", 0.1667, 0.3333, 0.2125], ["Si", 0.3333, 0.6667, 0.2125], ["Si", 0.3333, 0.1667, 0.2125], ["Si", 0.5, 0.5, 0.2125], ["Si", 0.6667, 0.8333, 0.2125], ["Si", 0.5, 1.0, 0.2125], ["Si", 0.6667, 0.3333, 0.2125], ["Si", 0.8333, 0.6667, 0.2125], ["Si", 0.8333, 0.1667, 0.2125], ["C", 0.1667, 0.6667, 0.2258], ["C", 0.3333, 0.0, 0.2258], ["C", 0.1667, 0.1667, 0.2258], ["C", 0.3333, 0.5, 0.2258], ["C", 0.5, 0.8333, 0.2258], ["C", 0.5, 0.3333, 0.2258], ["C", 0.6667, 0.6667, 0.2258], ["C", 0.8333, 0.0, 0.2258], ["C", 0.6667, 0.1667, 0.2258], ["C", 0.8333, 0.5, 0.2258], ["C", 0.0, 0.8333, 0.2258], ["C", 0.0, 0.3333, 0.2258], ["H", 0.1667, 0.6667, 0.2484], ["H", 0.3333, 0.0, 0.2484], ["H", 0.1667, 0.1667, 0.2484], ["H", 0.3333, 0.5, 0.2484], ["H", 0.5, 0.8333, 0.2484], ["H", 0.5, 0.3333, 0.2484], ["H", 0.6667, 0.6667, 0.2484], ["H", 0.8333, 0.0, 0.2484], ["H", 0.6667, 0.1667, 0.2484], ["H", 0.8333, 0.5, 0.2484], ["H", 0.0, 0.8333, 0.2484], ["H", 0.0, 0.3333, 0.2484], ["O", 0.3581, 0.1244, 0.8543], ["O", 0.6113, 0.5691, 0.8153], ["Ba", 0.3756, 0.6266, 0.8111], ["Ga", 0.1467, 0.5424, 0.6412], ["O", 0.881, 0.7167, 0.8574], ["Ba", 0.7409, 0.3648, 0.9393], ["Ga", 0.5142, 0.6856, 0.9487], ["O", 0.1625, 0.8454, 0.893], ["O", 0.3867, 0.4941, 0.7638], ["O", 0.7222, 0.5678, 0.6611], ["O", 0.4687, 0.2386, 0.6544], ["Ga", 0.6729, 0.8317, 0.7482], ["O", 0.6137, 0.7505, 0.6625], ["O", 0.8224, 0.6568, 0.6131], ["O", 0.7053, 0.6827, 0.7408], ["O", 0.833, 0.1781, 0.9658], ["O", 0.3122, 0.161, 0.6109], ["O", 0.8501, 0.9891, 0.7376], ["O", 0.5049, 0.0185, 0.966], ["Ga", 0.5443, 0.5017, 0.7393], ["O", 0.606, 0.3933, 0.7665], ["O", 0.8861, 0.1028, 0.8024], ["O", 0.9133, 0.5459, 0.9048], ["O", 0.9874, 0.497, 0.6133], ["O", 0.2991, 0.7371, 0.7649], ["Ba", 0.1616, 0.9031, 0.7627], ["O", 0.469, 0.9286, 0.868], ["Ba", 0.7742, 0.1729, 0.7027], ["Ga", 0.3484, 0.9921, 0.882], ["Ga", 0.5994, 0.387, 0.6779], ["O", 0.0048, 0.233, 0.9126], ["O", 0.0647, 0.6257, 0.8449], ["O", 0.0013, 0.0137, 0.6119], ["Ba", 0.8934, 0.8212, 0.6929], ["Ga", 0.6925, 0.9436, 0.6454], ["O", 0.4231, 0.5481, 0.7126], ["O", 0.8983, 0.2598, 0.8544], ["Ga", 0.9402, 0.4293, 0.8362], ["Ga", 0.4303, 0.6184, 0.6767], ["Ga", 0.6055, 0.1842, 0.6377], ["O", 0.8763, 0.0442, 0.6616], ["O", 0.6049, 0.88, 0.781], ["Ga", 0.5585, 0.8307, 0.8823], ["Ga", 0.01, 0.6815, 0.8787], ["O", 0.2987, 0.6344, 0.6146], ["Ba", 0.1649, 0.5465, 0.9251], ["Ba", 0.7792, 0.856, 0.8263], ["O", 0.7612, 0.3956, 0.8237], ["O", 0.158, 0.3402, 0.9652], ["Ga", 0.995, 0.1863, 0.9493], ["Ga", 0.8952, 0.1363, 0.7642], ["Ba", 0.6102, 0.1066, 0.8231], ["Ga", 0.2543, 0.2964, 0.7722], ["Ga", 0.3415, 0.6265, 0.738], ["Ga", 0.3539, 0.0249, 0.948], ["Ga", 0.373, 0.3283, 0.6328], ["Ga", 0.7127, 0.5009, 0.7972], ["Ba", 0.1986, 0.275, 0.7014], ["O", 0.5416, 0.3624, 0.7142], ["Ga", 0.991, 0.1976, 0.6361], ["O", 0.5385, 0.7059, 0.8538], ["Ba", 0.3468, 0.9592, 0.6812], ["O", 0.6034, 0.0355, 0.6608], ["O", 0.2876, 0.6683, 0.6717], ["O", 0.5119, 0.8161, 0.7282], ["Ga", 0.8466, 0.5036, 0.6399], ["O", 0.3441, 0.1736, 0.9659], ["O", 0.6755, 0.8346, 0.9652], ["O", 0.4938, 0.0654, 0.7277], ["O", 0.0511, 0.1251, 0.8539], ["O", 0.067, 0.3584, 0.6594], ["O", 0.0005, 0.0267, 0.9647], ["Ba", 0.5919, 0.5018, 0.8641], ["O", 0.3055, 0.1858, 0.7507], ["O", 0.6751, 0.8263, 0.6129], ["O", 0.1487, 0.0266, 0.6667], ["O", 0.8297, 0.1586, 0.6133], ["O", 0.9883, 0.4917, 0.9651], ["O", 0.4838, 0.6944, 0.9116], ["O", 0.8191, 0.6397, 0.9647], ["O", 0.3879, 0.4367, 0.663], ["O", 0.7965, 0.2295, 0.7558], ["O", 0.2214, 0.2506, 0.8109], ["O", 0.1018, 0.9256, 0.8166], ["Ga", 0.6611, 0.654, 0.633], ["O", 0.7623, 0.956, 0.8821], ["Ga", 0.9925, 0.7341, 0.8253], ["Ga", 0.4923, 0.2028, 0.7518], ["O", 0.5029, 0.5186, 0.9643], ["O", 0.1641, 0.8499, 0.6134], ["O", 0.0781, 0.4215, 0.8129], ["O", 0.5088, 0.4984, 0.6119], ["O", 0.1521, 0.5202, 0.7212], ["Ga", 0.1975, 0.0973, 0.8364], ["Ba", 0.9933, 0.4807, 0.7642], ["Ba", 0.9432, 0.828, 0.929], ["O", 0.0213, 0.6003, 0.6619], ["O", 0.9079, 0.6527, 0.7915], ["O", 0.6851, 0.3458, 0.6122], ["O", 0.4465, 0.0545, 0.7808], ["O", 0.0876, 0.2691, 0.7558], ["O", 0.1728, 0.3131, 0.6132], ["Ga", 0.1212, 0.6311, 0.6957], ["O", 0.1053, 0.7748, 0.7132], ["Ga", 0.0381, 0.2369, 0.8233], ["O", 0.7422, 0.3365, 0.6647], ["Ga", 0.4779, 0.9252, 0.7577], ["Ga", 0.146, 0.9951, 0.6299], ["Ga", 0.9178, 0.1373, 0.8802], ["O", 0.5029, 0.0301, 0.6123], ["O", 0.3477, 0.675, 0.9654], ["O", 0.4246, 0.0981, 0.9139], ["O", 0.1836, 0.8605, 0.9629]]}, "structure_after_r2scan": {"lattice_angstrom": [[9.228, 5.328, 0.0], [-9.228, 5.328, 0.0], [0.0, 0.0, 47.401]], "sites_fractional": [["Si", 0.9975, 0.4962, 0.5778], ["Si", 0.1658, 0.8331, 0.5788], ["Si", 0.9978, 0.0009, 0.5769], ["Si", 0.1623, 0.3293, 0.5777], ["Si", 0.3265, 0.6597, 0.5807], ["Si", 0.3282, 0.1628, 0.5761], ["Si", 0.5006, 0.4964, 0.577], ["Si", 0.6651, 0.8294, 0.5784], ["Si", 0.4976, 0.0012, 0.5785], ["Si", 0.6693, 0.3321, 0.5778], ["Si", 0.8354, 0.6661, 0.5778], ["Si", 0.8295, 0.1644, 0.578], ["C", 0.1646, 0.6652, 0.5657], ["C", 0.3309, 0.9978, 0.5644], ["C", 0.164, 0.1652, 0.5636], ["C", 0.3326, 0.4971, 0.5657], ["C", 0.4964, 0.8299, 0.567], ["C", 0.4991, 0.3294, 0.5649], ["C", 0.6665, 0.6645, 0.5648], ["C", 0.8298, 0.9978, 0.5651], ["C", 0.6656, 0.1651, 0.5645], ["C", 0.8332, 0.4995, 0.5646], ["C", 0.9994, 0.8337, 0.565], ["C", 0.9969, 0.3303, 0.5645], ["Si", 0.1665, 0.6667, 0.5256], ["Si", 0.3327, 0.9993, 0.5249], ["Si", 0.166, 0.1665, 0.5245], ["Si", 0.3331, 0.4997, 0.5255], ["Si", 0.4989, 0.8323, 0.526], ["Si", 0.4998, 0.3323, 0.5249], ["Si", 0.6666, 0.6664, 0.525], ["Si", 0.8325, 0.9997, 0.5251], ["Si", 0.6667, 0.1665, 0.525], ["Si", 0.8336, 0.4999, 0.5249], ["Si", 0.0, 0.8333, 0.5251], ["Si", 0.9991, 0.3326, 0.525], ["C", 0.1667, 0.5, 0.5119], ["C", 0.3333, 0.8333, 0.5119], ["C", 0.1667, 1.0, 0.5119], ["C", 0.3333, 0.3333, 0.5119], ["C", 0.5, 0.6667, 0.5119], ["C", 0.5, 0.1667, 0.5119], ["C", 0.6667, 0.5, 0.5119], ["C", 0.8333, 0.8333, 0.5119], ["C", 0.6667, 1.0, 0.5119], ["C", 0.8333, 0.3333, 0.5119], ["C", 0.0, 0.6667, 0.5119], ["C", 0.0, 0.1667, 0.5119], ["Si", 0.1667, 0.5, 0.4719], ["Si", 0.3333, 0.8333, 0.4719], ["Si", 0.1667, 1.0, 0.4719], ["Si", 0.3333, 0.3333, 0.4719], ["Si", 0.5, 0.6667, 0.4719], ["Si", 0.5, 0.1667, 0.4719], ["Si", 0.6667, 0.5, 0.4719], ["Si", 0.8333, 0.8333, 0.4719], ["Si", 0.6667, 1.0, 0.4719], ["Si", 0.8333, 0.3333, 0.4719], ["Si", 0.0, 0.6667, 0.4719], ["Si", 0.0, 0.1667, 0.4719], ["C", 0.1667, 0.6667, 0.4586], ["C", 0.3333, 0.0, 0.4586], ["C", 0.1667, 0.1667, 0.4586], ["C", 0.3333, 0.5, 0.4586], ["C", 0.5, 0.8333, 0.4586], ["C", 0.5, 0.3333, 0.4586], ["C", 0.6667, 0.6667, 0.4586], ["C", 0.8333, 0.0, 0.4586], ["C", 0.6667, 0.1667, 0.4586], ["C", 0.8333, 0.5, 0.4586], ["C", 0.0, 0.8333, 0.4586], ["C", 0.0, 0.3333, 0.4586], ["Si", 0.1667, 0.6667, 0.4188], ["Si", 0.3333, 0.0, 0.4188], ["Si", 0.1667, 0.1667, 0.4188], ["Si", 0.3333, 0.5, 0.4188], ["Si", 0.5, 0.8333, 0.4188], ["Si", 0.5, 0.3333, 0.4188], ["Si", 0.6667, 0.6667, 0.4188], ["Si", 0.8333, 0.0, 0.4188], ["Si", 0.6667, 0.1667, 0.4188], ["Si", 0.8333, 0.5, 0.4188], ["Si", 0.0, 0.8333, 0.4188], ["Si", 0.0, 0.3333, 0.4188], ["C", 1.0, 0.5, 0.4056], ["C", 0.1667, 0.8333, 0.4056], ["C", 0.0, 0.0, 0.4056], ["C", 0.1667, 0.3333, 0.4056], ["C", 0.3333, 0.6667, 0.4056], ["C", 0.3333, 0.1667, 0.4056], ["C", 0.5, 0.5, 0.4056], ["C", 0.6667, 0.8333, 0.4056], ["C", 0.5, 1.0, 0.4056], ["C", 0.6667, 0.3333, 0.4056], ["C", 0.8333, 0.6667, 0.4056], ["C", 0.8333, 0.1667, 0.4056], ["Si", 1.0, 0.5, 0.3657], ["Si", 0.1667, 0.8333, 0.3657], ["Si", 0.0, 0.0, 0.3657], ["Si", 0.1667, 0.3333, 0.3657], ["Si", 0.3333, 0.6667, 0.3657], ["Si", 0.3333, 0.1667, 0.3657], ["Si", 0.5, 0.5, 0.3657], ["Si", 0.6667, 0.8333, 0.3657], ["Si", 0.5, 1.0, 0.3657], ["Si", 0.6667, 0.3333, 0.3657], ["Si", 0.8333, 0.6667, 0.3657], ["Si", 0.8333, 0.1667, 0.3657], ["C", 0.1667, 0.6667, 0.3524], ["C", 0.3333, 0.0, 0.3524], ["C", 0.1667, 0.1667, 0.3524], ["C", 0.3333, 0.5, 0.3524], ["C", 0.5, 0.8333, 0.3524], ["C", 0.5, 0.3333, 0.3524], ["C", 0.6667, 0.6667, 0.3524], ["C", 0.8333, 0.0, 0.3524], ["C", 0.6667, 0.1667, 0.3524], ["C", 0.8333, 0.5, 0.3524], ["C", 0.0, 0.8333, 0.3524], ["C", 0.0, 0.3333, 0.3524], ["H", 0.1667, 0.6667, 0.3298], ["H", 0.3333, 0.0, 0.3298], ["H", 0.1667, 0.1667, 0.3298], ["H", 0.3333, 0.5, 0.3298], ["H", 0.5, 0.8333, 0.3298], ["H", 0.5, 0.3333, 0.3298], ["H", 0.6667, 0.6667, 0.3298], ["H", 0.8333, 0.0, 0.3298], ["H", 0.6667, 0.1667, 0.3298], ["H", 0.8333, 0.5, 0.3298], ["H", 0.0, 0.8333, 0.3298], ["H", 0.0, 0.3333, 0.3298], ["Si", 0.0033, 0.4997, 0.9986], ["Si", 0.1693, 0.8368, 0.9984], ["Si", 0.0015, 0.0032, 0.9995], ["Si", 0.1684, 0.3359, 0.9995], ["Si", 0.3368, 0.6694, 0.9998], ["Si", 0.3342, 0.1668, 0.9997], ["Si", 0.5024, 0.5047, 0.9993], ["Si", 0.671, 0.8363, 0.9997], ["Si", 0.5002, 0.0008, 0.9998], ["Si", 0.6668, 0.3346, 0.0099], ["Si", 0.8299, 0.664, 0.9984], ["Si", 0.8373, 0.17, 0.0], ["C", 0.1682, 0.669, 0.0119], ["C", 0.3342, 0.0009, 0.0135], ["C", 0.1688, 0.1688, 0.0129], ["C", 0.3345, 0.5012, 0.0131], ["C", 0.5032, 0.8362, 0.0131], ["C", 0.4996, 0.336, 0.0133], ["C", 0.6683, 0.6682, 0.0134], ["C", 0.8354, 0.0028, 0.0132], ["C", 0.6685, 0.1671, 0.0135], ["C", 0.836, 0.501, 0.0134], ["C", 0.9997, 0.8334, 0.0115], ["C", 0.0021, 0.3352, 0.0136], ["Si", 0.1673, 0.667, 0.0523], ["Si", 0.3324, 0.999, 0.0529], ["Si", 0.1665, 0.1665, 0.0527], ["Si", 0.3333, 0.5004, 0.0527], ["Si", 0.5, 0.8333, 0.0527], ["Si", 0.4987, 0.334, 0.054], ["Si", 0.6669, 0.6675, 0.0528], ["Si", 0.8341, 0.0004, 0.0528], ["Si", 0.6671, 0.1656, 0.0541], ["Si", 0.8349, 0.5011, 0.0539], ["Si", 0.9997, 0.8337, 0.0521], ["Si", 0.001, 0.3338, 0.0529], ["C", 0.1667, 0.5, 0.0663], ["C", 0.3333, 0.8333, 0.0663], ["C", 0.1667, 1.0, 0.0663], ["C", 0.3333, 0.3333, 0.0663], ["C", 0.5, 0.6667, 0.0663], ["C", 0.5, 0.1667, 0.0663], ["C", 0.6667, 0.5, 0.0663], ["C", 0.8333, 0.8333, 0.0663], ["C", 0.6667, 1.0, 0.0663], ["C", 0.8333, 0.3333, 0.0663], ["C", 0.0, 0.6667, 0.0663], ["C", 0.0, 0.1667, 0.0663], ["Si", 0.1667, 0.5, 0.1062], ["Si", 0.3333, 0.8333, 0.1062], ["Si", 0.1667, 1.0, 0.1062], ["Si", 0.3333, 0.3333, 0.1062], ["Si", 0.5, 0.6667, 0.1062], ["Si", 0.5, 0.1667, 0.1062], ["Si", 0.6667, 0.5, 0.1062], ["Si", 0.8333, 0.8333, 0.1062], ["Si", 0.6667, 1.0, 0.1062], ["Si", 0.8333, 0.3333, 0.1062], ["Si", 0.0, 0.6667, 0.1062], ["Si", 0.0, 0.1667, 0.1062], ["C", 0.1667, 0.6667, 0.1195], ["C", 0.3333, 0.0, 0.1195], ["C", 0.1667, 0.1667, 0.1195], ["C", 0.3333, 0.5, 0.1195], ["C", 0.5, 0.8333, 0.1195], ["C", 0.5, 0.3333, 0.1195], ["C", 0.6667, 0.6667, 0.1195], ["C", 0.8333, 0.0, 0.1195], ["C", 0.6667, 0.1667, 0.1195], ["C", 0.8333, 0.5, 0.1195], ["C", 0.0, 0.8333, 0.1195], ["C", 0.0, 0.3333, 0.1195], ["Si", 0.1667, 0.6667, 0.1594], ["Si", 0.3333, 0.0, 0.1594], ["Si", 0.1667, 0.1667, 0.1594], ["Si", 0.3333, 0.5, 0.1594], ["Si", 0.5, 0.8333, 0.1594], ["Si", 0.5, 0.3333, 0.1594], ["Si", 0.6667, 0.6667, 0.1594], ["Si", 0.8333, 0.0, 0.1594], ["Si", 0.6667, 0.1667, 0.1594], ["Si", 0.8333, 0.5, 0.1594], ["Si", 0.0, 0.8333, 0.1594], ["Si", 0.0, 0.3333, 0.1594], ["C", 1.0, 0.5, 0.1725], ["C", 0.1667, 0.8333, 0.1725], ["C", 0.0, 0.0, 0.1725], ["C", 0.1667, 0.3333, 0.1725], ["C", 0.3333, 0.6667, 0.1725], ["C", 0.3333, 0.1667, 0.1725], ["C", 0.5, 0.5, 0.1725], ["C", 0.6667, 0.8333, 0.1725], ["C", 0.5, 1.0, 0.1725], ["C", 0.6667, 0.3333, 0.1725], ["C", 0.8333, 0.6667, 0.1725], ["C", 0.8333, 0.1667, 0.1725], ["Si", 1.0, 0.5, 0.2125], ["Si", 0.1667, 0.8333, 0.2125], ["Si", 0.0, 0.0, 0.2125], ["Si", 0.1667, 0.3333, 0.2125], ["Si", 0.3333, 0.6667, 0.2125], ["Si", 0.3333, 0.1667, 0.2125], ["Si", 0.5, 0.5, 0.2125], ["Si", 0.6667, 0.8333, 0.2125], ["Si", 0.5, 1.0, 0.2125], ["Si", 0.6667, 0.3333, 0.2125], ["Si", 0.8333, 0.6667, 0.2125], ["Si", 0.8333, 0.1667, 0.2125], ["C", 0.1667, 0.6667, 0.2258], ["C", 0.3333, 0.0, 0.2258], ["C", 0.1667, 0.1667, 0.2258], ["C", 0.3333, 0.5, 0.2258], ["C", 0.5, 0.8333, 0.2258], ["C", 0.5, 0.3333, 0.2258], ["C", 0.6667, 0.6667, 0.2258], ["C", 0.8333, 0.0, 0.2258], ["C", 0.6667, 0.1667, 0.2258], ["C", 0.8333, 0.5, 0.2258], ["C", 0.0, 0.8333, 0.2258], ["C", 0.0, 0.3333, 0.2258], ["H", 0.1667, 0.6667, 0.2484], ["H", 0.3333, 0.0, 0.2484], ["H", 0.1667, 0.1667, 0.2484], ["H", 0.3333, 0.5, 0.2484], ["H", 0.5, 0.8333, 0.2484], ["H", 0.5, 0.3333, 0.2484], ["H", 0.6667, 0.6667, 0.2484], ["H", 0.8333, 0.0, 0.2484], ["H", 0.6667, 0.1667, 0.2484], ["H", 0.8333, 0.5, 0.2484], ["H", 0.0, 0.8333, 0.2484], ["H", 0.0, 0.3333, 0.2484], ["O", 0.3535, 0.0531, 0.8521], ["O", 0.6201, 0.5242, 0.8164], ["Ba", 0.3892, 0.5698, 0.8114], ["Ga", 0.1614, 0.5038, 0.6389], ["O", 0.8933, 0.6893, 0.8553], ["Ba", 0.7377, 0.3583, 0.9432], ["Ga", 0.518, 0.676, 0.9499], ["O", 0.1639, 0.7763, 0.8949], ["O", 0.4013, 0.4439, 0.7638], ["O", 0.7373, 0.5334, 0.6599], ["O", 0.4965, 0.2088, 0.6555], ["Ga", 0.6865, 0.7818, 0.7479], ["O", 0.6312, 0.717, 0.6636], ["O", 0.8379, 0.6626, 0.6127], ["O", 0.7217, 0.634, 0.7417], ["O", 0.8378, 0.1754, 0.9655], ["O", 0.3111, 0.1608, 0.6114], ["O", 0.8588, 0.9422, 0.736], ["O", 0.5069, 0.0183, 0.9659], ["Ga", 0.5626, 0.4508, 0.7397], ["O", 0.6062, 0.3368, 0.7685], ["O", 0.9082, 0.0528, 0.8003], ["O", 0.8647, 0.5089, 0.9025], ["O", 0.9925, 0.4831, 0.6124], ["O", 0.3112, 0.6808, 0.765], ["Ba", 0.176, 0.8548, 0.7611], ["O", 0.4856, 0.8997, 0.8723], ["Ba", 0.7608, 0.1203, 0.7042], ["Ga", 0.3427, 0.9385, 0.8833], ["Ga", 0.6349, 0.3519, 0.6787], ["O", 0.0113, 0.2053, 0.9116], ["O", 0.0579, 0.5719, 0.8462], ["O", 0.004, 0.0164, 0.6119], ["Ba", 0.9138, 0.7814, 0.6935], ["Ga", 0.6985, 0.9072, 0.6473], ["O", 0.4417, 0.4928, 0.7125], ["O", 0.8941, 0.2032, 0.8528], ["Ga", 0.9412, 0.377, 0.8358], ["Ga", 0.4475, 0.5754, 0.678], ["Ga", 0.6428, 0.1626, 0.6349], ["O", 0.8825, 0.0229, 0.6612], ["O", 0.6168, 0.8292, 0.7804], ["Ga", 0.5724, 0.7959, 0.8836], ["Ga", 0.999, 0.6345, 0.8786], ["O", 0.3061, 0.638, 0.6146], ["Ba", 0.1748, 0.5336, 0.9258], ["Ba", 0.7835, 0.8152, 0.8256], ["O", 0.7607, 0.3448, 0.8253], ["O", 0.1564, 0.3322, 0.965], ["Ga", 0.9957, 0.1735, 0.9491], ["Ga", 0.9102, 0.0907, 0.7628], ["Ba", 0.5981, 0.0603, 0.8261], ["Ga", 0.2673, 0.2454, 0.7709], ["Ga", 0.3575, 0.5716, 0.7382], ["Ga", 0.3506, 0.0166, 0.9488], ["Ga", 0.433, 0.3129, 0.6343], ["Ga", 0.7164, 0.4498, 0.7985], ["Ba", 0.1909, 0.2334, 0.6986], ["O", 0.595, 0.3302, 0.7152], ["Ga", 0.9843, 0.1798, 0.6353], ["O", 0.5487, 0.6713, 0.8548], ["Ba", 0.3374, 0.8968, 0.6679], ["O", 0.6089, 0.0025, 0.6593], ["O", 0.3071, 0.6257, 0.6717], ["O", 0.5239, 0.7603, 0.7278], ["Ga", 0.8703, 0.4831, 0.6409], ["O", 0.349, 0.1714, 0.9658], ["O", 0.6741, 0.832, 0.9654], ["O", 0.4982, 0.0077, 0.7279], ["O", 0.0643, 0.0859, 0.8537], ["O", 0.0674, 0.3306, 0.661], ["O", 0.9999, 0.0153, 0.9647], ["Ba", 0.6172, 0.4764, 0.8674], ["O", 0.3211, 0.1375, 0.7494], ["O", 0.6743, 0.8105, 0.6131], ["O", 0.1509, 0.9944, 0.667], ["O", 0.8205, 0.1566, 0.6134], ["O", 0.993, 0.4932, 0.9648], ["O", 0.4843, 0.6662, 0.9128], ["O", 0.8208, 0.639, 0.9649], ["O", 0.3852, 0.3973, 0.6613], ["O", 0.8125, 0.1864, 0.7556], ["O", 0.2329, 0.2031, 0.8098], ["O", 0.1059, 0.8771, 0.814], ["Ga", 0.6778, 0.6347, 0.6326], ["O", 0.7788, 0.9127, 0.8843], ["Ga", 0.9997, 0.6873, 0.8241], ["Ga", 0.5032, 0.1467, 0.7527], ["O", 0.5043, 0.5091, 0.9651], ["O", 0.1665, 0.848, 0.6132], ["O", 0.0837, 0.3745, 0.813], ["O", 0.5203, 0.4882, 0.6122], ["O", 0.1709, 0.4741, 0.7205], ["Ga", 0.2006, 0.0462, 0.8348], ["Ba", 0.0078, 0.4377, 0.7631], ["Ba", 0.9589, 0.8177, 0.9287], ["O", 0.0488, 0.5808, 0.6613], ["O", 0.9134, 0.5945, 0.7914], ["O", 0.6827, 0.3352, 0.6125], ["O", 0.454, 0.9973, 0.781], ["O", 0.1027, 0.2224, 0.7543], ["O", 0.1472, 0.3204, 0.612], ["Ga", 0.1419, 0.5872, 0.6952], ["O", 0.1183, 0.7265, 0.7129], ["Ga", 0.0492, 0.1908, 0.8221], ["O", 0.7739, 0.3075, 0.663], ["Ga", 0.4859, 0.8685, 0.7575], ["Ga", 0.1445, 0.9906, 0.6297], ["Ga", 0.9278, 0.0979, 0.8801], ["O", 0.4993, 0.0204, 0.6122], ["O", 0.3504, 0.6703, 0.9654], ["O", 0.3883, 0.0628, 0.9126], ["O", 0.1819, 0.8551, 0.9636]]}, "definitions": "The barrier for holes is the channel's valence edge less the insulator's, and that for electrons is the insulator's conduction edge less the channel's. By our own rule, the glass's valence edge passes over one filled level for every 20 anions, which in oxides usually puts it 0.2 to 0.7 eV under the highest, and with nitrogen can put it further. Its conduction edge passes over up to as many empty levels that are spread over fewer than ten atoms.", "run_times": ["r²SCAN and HSE06 on the channel's crystal (8 atoms): 8 s on 16 vCPUs (Intel Xeon).", "melt, quench and vibrations of the glass with PET-MAD, 6 runs (113 atoms): 2,467 to 2,678 s each on 4 vCPUs (AMD EPYC).", "r²SCAN relaxation of the glass in the DFT code, 6 runs (113 atoms): 236 to 598 s each on 16 vCPUs (AMD EPYC, Intel Xeon).", "levels of the glass in the DFT code, once with HSE06 and twice with dielectric-dependent PBE0, 6 runs (113 atoms): 511 to 1,018 s each on 16 vCPUs (AMD EPYC, Intel Xeon).", "melt and quench of the insulator on the channel with PET-MAD, 10 runs (281 atoms): 653 to 2,136 s each on 16 vCPUs (AMD EPYC, Intel Xeon).", "r²SCAN relaxation of the stack in the DFT code, 10 runs (377 atoms): 212 to 512 s each on 16 vCPUs (Intel Xeon)."]}